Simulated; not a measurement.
{"formula": "MgRuPdSn", "space_group": "F-43m", "property": "Mössbauer parameters", "of": {"nucleus": "119Sn"}, "method": {"name": "r²SCAN", "program": "dft", "known_error": "In our tests its isomer shifts missed 27 measured ones by 0.12 mm/s on average, and its splittings were typically a quarter off, and too large for tin(II)."}, "notes": ["The parameters are for atoms at rest. Velocities are for the γ ray of 23.87 keV.", "The isomer shift is against CaSnO₃ or SnO₂, from the density at the nucleus by a straight line that is fitted to the measured shifts of 27 sites. How well it ranks similar crystals hasn't been tested.", "The values leave out spin–orbit coupling."], "values": {"sites": {"Sn": {"isomer_shift_mm_per_s": 1.26, "quadrupole_splitting_mm_per_s": 0}}}, "structure": {"cell": {"a": 6.34}, "sites": [["Mg", "4a", 0, 0, 0], ["Ru", "4c", 0.25, 0.25, 0.25], ["Pd", "4d", 0.75, 0.75, 0.75], ["Sn", "4b", 0.5, 0.5, 0.5]], "relaxed_in": "r²SCAN", "starting_structure": "a calculated one from the Alexandria database"}, "ground_state": {"method": "r²SCAN", "program": "dft", "energy_above_hull_meV_per_atom": 38, "magnetic_order": "none"}, "notes_on_the_results": {"notes": ["By Löwdin's projections, Sn's valence shell holds 1.35 s and 3.05 p electrons. These counts move charge from anions to cations, so they compare only between sites with like neighbours, and to about 0.03 electron. In a few test crystals an s electron was worth about +3.6 mm/s of shift, and a p electron −0.4."]}, "run_times": {"this_property": ["r²SCAN single point with electric field gradients, 2 runs (4 atoms): 18 s (18×18×18 k-mesh) and 37 s (25×25×25 k-mesh) on 4 vCPUs (AMD EPYC).", "r²SCAN single point (4 atoms, 15×15×15 k-mesh): 16 s on 4 vCPUs (AMD EPYC).", "Together these used 4.7 vCPU-minutes."]}}